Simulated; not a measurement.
{"formula": "BiI3", "space_group": "R-3", "property": "point defect", "of": {"defect": "Bi vacancy"}, "method": {"name": "r²SCAN+rVV10 supercell at one k-point, searched from several starting structures in PBEsol, corrected for its size, and set against HSE06's band edges", "program": "VASP 6.6.1, with our DFT code for the band edges and the permittivity, and pydefect 0.10.1 for the correction"}, "notes": ["Charges from +3 to −3 were calculated, in a supercell of 48 atoms whose images lie 13.5 Å apart. There, at one mean-value k-point, away from Γ, VASP relaxed 45 defect structures with PBEsol, and then, with r²SCAN+rVV10, the best at each charge that the defect held. A relaxation stops, often at its first step in the second functional, once it is predicted to gain under 4 meV more in the first or 8 meV in the second, and that gain is counted. One that runs out of steps may have up to 50 meV left. The size correction (after Kumagai and Oba) uses a static permittivity of 6.1 to 16.1 by axis.", "The remaining notes are on the crystal's structure and ground state.", "Without spin–orbit coupling, the gap in r²SCAN+rVV10 of a compound of Pb, Bi or Po can be far wider than the real one, as it is in PbTe and Bi₂Te₃.", "With spin–orbit coupling a gap in r²SCAN+rVV10 is usually too narrow, so it needn't be nearer the real one than the gap without."], "caution": "Some of these results are doubtful; see the notes after them.", "values": {"host_band_gap_eV": 3.08, "stable_charges": [1, 0, -1, -3], "transition_levels": [{"charges": "+1/0", "above_valence_band_eV": 0.96, "below_conduction_band_eV": 2.12}, {"charges": "0/-1", "above_valence_band_eV": 0.97, "below_conduction_band_eV": 2.12}, {"charges": "-1/-3", "above_valence_band_eV": 1.28, "below_conduction_band_eV": 1.8}], "formation_energy_with_fermi_level_at_valence_band_top_eV": {"+3": 2.66, "+1": 2.66, "0": 3.62, "-1": 4.59, "-2": 6.07, "-3": 7.15}, "formation_energy_with_fermi_level_in_mid_gap_eV": 2.53, "growth_for_these_energies": {"chemical_potentials_from_elements_at_0_K_eV": {"Bi": 0.0}, "in_equilibrium_with": ["elemental Bi"]}, "unpaired_electrons": {"+1": 0, "0": 1, "-1": 0, "-3": 0}, "capture_of_a_carrier": {"charge_before": -1, "captures": "electron", "zero_phonon_line_eV": 1.6, "relaxation_energy_eV": 1.46, "mean_phonon_energy_meV": 11, "huang_rhys_factor": 137.8, "classical_barrier_to_nonradiative_capture_eV": 0.0, "emission_peak_if_radiative_eV": null, "emission_width_at_300_K_eV": null}}, "structure": {"cell": {"a": 7.55, "c": 20.871}, "sites": [["Bi", "6c", 0, 0, 0.1666], ["I", "18f", 0.0033, 0.3353, 0.9198]], "relaxed_in": "r²SCAN+rVV10", "starting_structure": "a measured one from the Crystallography Open Database"}, "ground_state": {"method": "r²SCAN+rVV10", "program": "our DFT code", "energy_above_hull_meV_per_atom": 0, "magnetic_order": "none"}, "notes_on_the_results": {"notes": ["Aligned by the mean electrostatic potential, HSE06's valence-band top lies 0.26 eV below r²SCAN+rVV10's, and its conduction-band bottom 0.11 eV above r²SCAN+rVV10's, whose gap is 2.71 eV with the supercell's settings. These values leave out spin–orbit coupling, which narrows the ground state's gap by 1.22 eV. Unless it is said below, a deep level stays put while those edges move, so its depth changes by that edge's shift.", "The level (−1/−3) takes more than one electron at once (negative U), and there the charge −2 lies 0.20 eV higher.", "At a charge of −3, its 6 nearest I (at first 3.09 Å away) move about 0.05 Å inwards. At a charge of −1, one I atom nearby moves 2.1 Å towards the site, and then has 2 I at 2.94 Å and 1 Bi at 3.44 Å. At a charge of 0, with one unpaired electron and 88% of the atoms' spin on three I, one I atom nearby moves 2.5 Å, into the empty site, and then has 4 I at 2.92 to 3.43 Å. At a charge of +1, one I atom nearby moves 2.8 Å, into the empty site, and then has 4 I at 2.93 to 2.99 Å.", "At a charge of +3 it or the atoms near it can rearrange, but the best such structure that was found misses being stable by 0.01 eV where it comes nearest: one I atom nearby moves 2.8 Å, into the empty site, and then has 2 I at 2.79 to 3.11 Å, while 2 other I atoms move 1.7 to 2.0 Å, and 8 atoms have between them formed 6 I–I bonds of 2.79 to 3.25 Å.", "By these energies the crystal can't form from I₂ at 1000 K and 1 bar (−1.06 eV for I), so the growth that needs the least of that gas is taken, whether or not it is the best.", "At a charge of −1 the defect can capture an electron from the conduction-band bottom, which frees 1.60 eV. The atoms then move, by 14.6 amu^½ Å in mass-weighted distance, and give 1.46 eV to phonons, so the emission peaks at 0.14 eV. Of that relaxation, 0.16 eV is the correction for the cell's size, mostly for the ions' polarisation beyond it. The motion and its forces are only those within the cell. By the forces that set off that motion, the phonons' mean energy is 11 meV, and so the Huang–Rhys factor is 138. That makes the band 0.29 eV wide at half its height in the cold, and 0.65 eV at 300 K. The two states' parabolas cross 0.00 eV up, which is the classical barrier to capture without light. Any error in HSE06's gap passes into these energies. This capture is at the level (−1/−2), 1.48 eV above the valence-band top and 1.60 eV below the conduction-band bottom. That isn't among the levels above, since the state at a charge of −2 misses being stable by 0.20 eV where it comes nearest. In that state, with one unpaired electron and 88% of the atoms' spin on three I, one I atom nearby moves 1.2 Å towards the site, and then has 1 Bi at 3.06 Å and 2 I at 3.50 to 3.61 Å. Stiff modes rule the phonons' mean energy, so the Huang–Rhys factor is a lower bound. By these energies so much of what the capture frees goes to phonons that it would hardly give light, so its peak and width are only for information. The electron is taken from its band's edge, though by this method it first traps itself in this crystal, by 0.33 eV, which would lower the zero-phonon line by as much. In our tests in GaN, this method's emission peaks were 0.15 to 0.9 eV too low.", "At a charge of +3 at least one starting structure didn't settle, or rearranged the whole cell, and is left out. At a charge of −1 or above, the vacancy's holes can bond the anions around it in many ways. So further starting structures brought those anions together, or moved one towards the empty site. The most promising new structures, if any, were also relaxed in r²SCAN+rVV10, and count where it finds them clearly lower. A still lower one isn't ruled out.", "These numbers aren't settled, and are only for information. With the Fermi level at the valence-band top, the formation energy came out at 2.86 eV at a charge of +2.", "With the Fermi level less than 0.70 eV below the conduction-band bottom its energy is below zero, so it would form until it had pushed the Fermi level back.", "The size correction reaches 1.6 eV, so the energy at a charge of −3 is less sure. The charge 0 is stable by only 0.01 eV, which is within this method's error, so it may not be stable at all. At a charge of 0 and +1 it has in effect become I on Bi's site beside a vacancy of I. No barrier to that change was calculated, so a plain vacancy may persist, with other levels. Only the nearest neighbours are listed, so longer bonds may be left out. In such a compound of Bi, HSE06's gap may be too wide as well as too narrow, and the levels' depths err with it. The edges' error also passes into the formation energies of charged states, and of those with a shallow or localised carrier."], "on_the_method": {"known_error": "This sort of defect wasn't checked systematically, but donors' levels deeper than 0.1 eV were 0.4 eV from measured ones on average, and anion vacancies' 0.6 eV; formation energies were 0.5 eV off for Schottky and Frenkel pairs, nearly all in halides, and a like calculation of neutral oxygen vacancies was 0.8 eV off."}}, "run_times": {"this_property": ["Our DFT code, r²SCAN single point, 2 runs (8 atoms): 5 s (3×3×3 k-mesh) and 10 s (5×5×5 k-mesh) on 4 vCPUs (AMD EPYC).", "Our DFT code, r²SCAN single point with band energies, 3 runs (8 atoms, 3×3×3 k-mesh): from 9 s (bands at 25 k-points) to 12 s (bands at 52 k-points) on 4 vCPUs (AMD EPYC), summing to 32 s.", "Our DFT code, HSE06 single point with band energies (8 atoms, 3×3×3 k-mesh, bands at 4 k-points): 55 s on 16 vCPUs (AMD EPYC).", "Our DFT code, r²SCAN single point with band energies (8 atoms, 4×4×4 k-mesh, bands at 4 k-points): 13 s on 4 vCPUs (AMD EPYC).", "Our DFT code, r²SCAN DFPT Γ-point phonons, permittivity and Born charges with their ground state (8 atoms, 4×4×4 k-mesh, further k-points of its own for the field's response): 80 s on 4 vCPUs (AMD EPYC 9R45).", "pydefect, finite-size charge corrections, 53 runs: 2 to 3 s each on 4 vCPUs, summing to 1.9 min.", "Its runs, timed or not, include those on the perfect crystal, and any on an element, but not those behind its hull of competing phases."]}}